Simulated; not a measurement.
{"property": "migration barrier of a dopant or an impurity", "host": "InP", "host_structure": "zinc-blende", "guest": "Ag", "defect": "interstitial Ag", "charge": 1, "unpaired_electrons": 0, "choice_of_charge": "A rough first look in r²SCAN tried the charges +2, +1 and 0, and set aside +2 and 0, for which it had no lowest form that held its carriers. This one was taken as the only one left. It needn't be the stable one at a given Fermi level.", "definition": "The highest point of the lowest path that was found on which the guest can travel without end in at least one direction, counted from the defect's lowest form (a form is a relaxed local minimum), at a fixed charge and spin. As for diffusion in equilibrium, the path needn't pass through that form, though a guest that starts there has to get out of it first. The guest may take a host atom's site while that atom stays beside it (within 3.3 Å for the lowest form, unless the path has a lower one, and about 4.7 Å on the way, or 0.3 Å more in the larger cell). It leaves out the energy to form the defect, and any trapping at others.", "method": "Plane-wave PAW DFT in our DFT code, on the host's r²SCAN lattice, with the supercell fixed and all atoms free. Forms were relaxed from many starts and joined by climbing-image elastic bands, in r²SCAN at 420 eV, in 64 sites with 2×2×2 k-points. The search then went on from its low forms and hops in 216 sites with one mean-value k-point. In all it took 40 relaxations and 10 bands in r²SCAN. r²SCAN's barrier is from single points on the deciding structures, at 520 eV with 2×2×2 k-points. HSE06's adds to each of those the change from r²SCAN to HSE06 in the 64-site cell, where both relaxed the forms and the bands. HSE06 had no search of its own. The barrier has no spin polarisation. Single points at 420 eV, with the searches' k-points, then tested the lowest form and the highest saddle against r²SCAN's triplet and, if that lay under 2.5 eV above, against a start with opposite spins. Warnings about magnetism can come from those. A charged cell has a uniform background, and no correction, which would nearly cancel in a barrier. There is no zero-point, thermal, spin–orbit or added dispersion term.", "known_errors": "Against measured barriers of interstitials, r²SCAN missed 13 in covalent semiconductors, mostly silicon, by 0.11 eV on average (at worst 0.75 too low); 5 of H, Li and He in TiO₂, SnO₂ and In₂O₃ by 0.42 eV on average (at worst 1.15 too low); and 10 loosely measured ones, most in nitrides, by 0.43 eV on average (at worst 1.15 too low). HSE06 did about as well. None was of a halogen or in HfO₂, ZrO₂ or Al₂O₃, and a measured barrier can include trapping or be along a harder direction. The search can miss a lower form or path. A second one, with other random starts and twice the effort, moved 3 of 97 barriers by over 0.1 eV. VASP, on the same structures, came within 0.02 eV of 18 r²SCAN barriers of closed-shell defects in hosts with a gap, on average, and 0.11 at worst.", "migration_barrier_eV": {"r2SCAN": 0.44, "HSE06": 0.48}, "r2SCAN_barrier_is_for_travel": "in all three dimensions", "directions": {"about": "These are r²SCAN's as relaxed, and those by extent count from form A. Directions and planes are in the conventional cell, and stand for their equivalents, which together may span more dimensions than one path does. All but the lowest had a lighter search, and so are upper bounds.", "r2SCAN_barriers_by_extent_of_travel_eV": {"in all three dimensions": 0.44}}, "path": {"about": "Structures and energies here are r²SCAN's as relaxed, before the final single points, and energies count from form A. A letter stands for all of a form's copies by symmetry, and a hop may be taken either way. Up to five of the lowest forms are listed, with those on the path. Other atoms than those named may lie well off their sites.", "forms": {"A": {"r2SCAN_energy_eV": 0.0, "is": "Ag between the sites. Nearest to the guest are 4 P at 2.61 to 2.62 Å and 6 In at 3.04 to 3.05 Å."}, "B": {"r2SCAN_energy_eV": 0.42, "is": "Ag between the sites. Nearest to the guest are 4 In at 2.75 to 2.77 Å and 6 P at 2.91 to 2.99 Å."}}, "hops": [{"hop": 1, "between": ["A", "B"], "largest_moves": "Ag by 2.5 Å", "r2SCAN_energies_along_it_eV": [0.0, 0.1, 0.25, 0.43, 0.44, 0.42], "is_the_highest": true}], "a_sequence_of_hops_that_repeats": [1, 1], "at_the_highest_saddle": "Nearest to the guest are 3 P at 2.69 Å, 3 In at 2.71 Å, 1 In at 3.08 Å and 3 P at 3.30 Å."}, "r2SCAN_as_relaxed_by_sites_in_the_supercell_eV": {"64": 0.44, "216": 0.44, "64, for the larger cell's form and saddle": 0.44}, "structures": {"about": "The cells are the host's r²SCAN ones. The atoms are those within 4.5 Å of the guest, in Å from it, as r²SCAN relaxed them. The saddle needn't lie beside the lowest form.", "space_group": "F-43m (216)", "conventional_cell_ang": [[5.907, 0.0, 0.0], [0.0, 5.907, 0.0], [0.0, 0.0, 5.907]], "supercell_ang": [[0.0, -17.722, 0.0], [-17.722, 0.0, 0.0], [0.0, 0.0, -17.722]], "lowest_form": ["Ag 0.00 0.00 0.00", "P -1.51 1.51 -1.50", "P 1.51 -1.52 -1.50", "P 1.51 1.50 1.52", "P -1.51 -1.51 1.52", "In 0.00 -0.01 -3.04", "In 0.00 3.04 0.01", "In 3.05 -0.01 0.01", "In -3.05 -0.01 0.01", "In 0.00 -0.01 3.05", "In 0.00 -3.05 0.01"], "highest_saddle": ["Ag 0.00 0.00 0.00", "P 2.65 -0.32 -0.32", "P -0.32 -0.32 2.65", "P -0.32 2.65 -0.32", "In 1.30 1.30 -1.99", "In -1.99 1.30 1.30", "In 1.30 -1.99 1.30", "In -1.78 -1.78 -1.78", "P -0.28 -3.27 -0.28", "P -0.28 -0.28 -3.27", "P -3.27 -0.28 -0.28", "In 4.12 1.17 1.17", "In 1.17 4.12 1.17", "In 1.17 1.17 4.12"]}, "warnings_in_any_run_including_those_set_aside": {"cutoff_below_recommended": "The cutoff of 420 eV is below the recommended 500 eV.", "lost_moment": "An atom or the cell lost its initial magnetic moment.", "neb_end_point": "The last end point is at least 0.400 eV higher than another geometry on the same side of the energy maximum, so the barrier from this end point is underestimated.", "no_starting_moments": "The calculation may have missed a lower-energy magnetic state."}, "run_times": ["a first look at one charge, with several r²SCAN relaxations side by side, in our DFT code (65 atoms): 696 s on 16 vCPUs (AMD EPYC).", "a stretch of the search, which is many r²SCAN relaxations and elastic bands, in our DFT code (65 atoms): 3,962 s on 16 vCPUs (AMD EPYC).", "r²SCAN single point, in our DFT code, 2 runs (65 atoms): 50 to 67 s each on 16 vCPUs (AMD EPYC).", "a stretch of the search, which is many r²SCAN relaxations and elastic bands, in our DFT code (217 atoms): 1,069 s on 32 vCPUs (AMD EPYC).", "r²SCAN single point, at the higher cutoff and on the finer mesh, in our DFT code, 2 runs (217 atoms): 435 to 441 s each on 16 vCPUs (AMD EPYC).", "relaxations in r²SCAN and then in HSE06, in our DFT code (65 atoms): 255 s on 16 vCPUs (AMD EPYC).", "elastic bands in r²SCAN and then in HSE06, with their ends' relaxations, in our DFT code (65 atoms): 882 s on 16 vCPUs (AMD EPYC).", "HSE06 single point, in our DFT code (65 atoms): 217 s on 16 vCPUs (AMD EPYC).", "r²SCAN single points that test a closed shell against spin-polarised states, in our DFT code (217 atoms): 424 s on 32 vCPUs (AMD EPYC).", "r²SCAN and HSE06 single points that test a closed shell against spin-polarised states, in our DFT code, 2 runs (65 atoms): 1,182 to 1,211 s each on 16 vCPUs (AMD EPYC)."]}